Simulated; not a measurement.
{"formula": "Sr2CaPd8Pt", "space_group": "R-3m", "property": "Bader charges", "method": {"name": "r²SCAN, with Bader's analysis of the density", "program": "our DFT code", "known_error": "In our tests on over 100 crystals, our DFT code's and VASP's mean charges of an element differed by 0.01 e in the median, and by about 0.3 e at most, in perchlorates, where our DFT code's match a calculation with all the electrons."}, "notes": ["Sites are numbered by element in the order of the structure's list, and are given only where an element's atoms differ by 0.05 e or more.", "A Bader charge is not an oxidation state: in a salt it's usually smaller, and in an alloy it also counts how the atoms share the space.", "Our own script averages the atoms' charges, and gives any maximum of the density on a bond between two like atoms of a non-metal or metalloid to those atoms.", "Electrons between the atoms, as in an electride, count as an atom's unless the density has a maximum there.", "The values leave out spin–orbit coupling."], "structure": {"cell": {"a": 5.413, "c": 26.94}, "sites": [["Sr", "6c", 0, 0, 0.1397], ["Ca", "3a", 0, 0, 0], ["Pd", "6c", 0, 0, 0.3323], ["Pd", "18h", 0.1664, 0.8336, 0.2504], ["Pt", "3b", 0, 0, 0.5]], "relaxed_in": "r²SCAN", "starting_structure": "a calculated one from the Open Quantum Materials Database"}, "values": {"mean_charges_e": {"Sr": 1.35, "Ca": 1.47, "Pd": -0.41, "Pt": -0.87}, "charges_of_unlike_sites_e": {"Pd1": -0.36, "Pd2": -0.43}, "mean_basin_volumes_Å3": {"Sr": 17.1, "Ca": 14.2, "Pd": 19.6, "Pt": 22.8}}, "ground_state": {"method": "r²SCAN", "program": "our DFT code", "energy_above_hull_meV_per_atom": 30, "magnetic_order": "none"}, "run_times": {"this_property": ["Our DFT code, r²SCAN single point with Bader charges (12 atoms, 500 k-points): 30 s on 4 vCPUs (AMD EPYC)."]}}